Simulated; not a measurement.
{"formula": "RhPdCuIn", "space_group": "F-43m", "property": "orbital make-up of the electronic states", "method": {"name": "r²SCAN, with Löwdin's projections of the states", "program": "our DFT code", "known_error": "In our tests on 61 crystals, our DFT code and VASP agreed within 0.05 eV on a centre and 1 point on a share nine times in ten, but another choice of orbitals often changes a share by 10 to 60% of itself, and typically moves a centre by 0.1 eV, or by 0.3 for an early metal's d and 0.7 for a metal's p."}, "notes": ["Our DFT code projects the states on free atoms' orbitals, made orthogonal by Löwdin's method, and our own script averages over energy, so counts and shares are approximate.", "A shell's centre is the mean energy of the middle 80% of its filled states, over all its element's atoms, and its marks are the means around their 10% and 90% points. Its count includes its share of the bonds, so a formally empty shell has one too.", "Energies are from the Fermi level, and states are counted down to −12 eV, or −17 for In 5s and In 5p. A shell may have gaps between its marks, so its centre is a mean and needn't be a level. Weight in a distant band can pull a mark far out, and the centre too.", "Densities of states are of both spins, and are converged to about 5%, except beside narrow peaks and in dips. Those at the Fermi level are averaged over about 0.1 eV, so beside a steep edge they take in its tail.", "The rest of the states lies in shells that aren't named, such as most elements' outer s, or in no orbital, as between the atoms. Most metals' empty p shells aren't projected on, so their neighbours' counts and shares take in part of that weight.", "These states are calculated without spin–orbit coupling, which would split In 5p."], "values": {"filled_shells": {"Rh 4d": {"electrons_per_atom": 8.6, "centre_eV": -1.95, "lower_mark_eV": -4.2, "upper_mark_eV": -0.6}, "Pd 4d": {"electrons_per_atom": 9.4, "centre_eV": -3.09, "lower_mark_eV": -4.6, "upper_mark_eV": -1.3}, "Cu 3d": {"electrons_per_atom": 9.7, "centre_eV": -2.23, "lower_mark_eV": -3.7, "upper_mark_eV": -1.0}, "In 5s": {"electrons_per_atom": 1.1, "centre_eV": -6.32, "lower_mark_eV": -8.1, "upper_mark_eV": -1.9}, "In 5p": {"electrons_per_atom": 2.1, "centre_eV": -3.66, "lower_mark_eV": -5.8, "upper_mark_eV": -1.1}}, "states_at_the_fermi_level_per_eV_per_atom": 0.19, "mean_states_per_eV_per_atom_in_ranges_from_the_fermi_level": {"−1.5 to 0 eV": 1.13, "−0.3 to 0 eV": 0.24, "0 to 0.3 eV": 0.19, "0 to 1.5 eV": 0.32}, "shares_at_the_fermi_level_percent": {"Rh 4d": 36, "In 5p": 20, "Cu 3d": 16, "Pd 4d": 10, "In 5s": 4, "the rest": 14}, "states_at_the_fermi_level_per_eV_per_atom_of_its_element": {"Rh 4d": 0.28, "Pd 4d": 0.075, "Cu 3d": 0.12, "In 5s": 0.032, "In 5p": 0.16}}, "structure": {"cell": {"a": 6.199}, "sites": [["Rh", "4a", 0, 0, 0], ["Pd", "4b", 0.5, 0.5, 0.5], ["Cu", "4c", 0.25, 0.25, 0.25], ["In", "4d", 0.75, 0.75, 0.75]], "relaxed_in": "r²SCAN", "starting_structure": "a calculated one from the Alexandria database"}, "ground_state": {"method": "r²SCAN", "program": "our DFT code", "energy_above_hull_meV_per_atom": 7, "magnetic_order": "none"}, "notes_on_the_results": {"notes": ["Within 1.5 eV of the Fermi level the density of states, per eV and atom and averaged over about 0.1 eV, is highest (2.93) at the lower end of that range. Within 1.5 eV of the Fermi level it is lowest (0.18) at +0.20 eV."]}, "run_times": {"this_property": ["Our DFT code, r²SCAN single point with density of states (4 atoms, 10×10×10 k-mesh, 18×18×18 k-mesh for the density of states): 18 s on 4 vCPUs (AMD EPYC)."]}}